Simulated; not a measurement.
{"formula": "Y2Zn3Sn", "space_group": "Pmm2", "property": "orbital make-up of the electronic states", "method": {"name": "r²SCAN, with Löwdin's projections of the states", "program": "our DFT code", "known_error": "In our tests on 61 crystals, our DFT code and VASP agreed within 0.05 eV on a centre and 1 point on a share nine times in ten, but another choice of orbitals often changes a share by 10 to 60% of itself, and typically moves a centre by 0.1 eV, or by 0.3 for an early metal's d and 0.7 for a metal's p."}, "notes": ["Our DFT code projects the states on free atoms' orbitals, made orthogonal by Löwdin's method, and our own script averages over energy, so counts and shares are approximate.", "A shell's centre is the mean energy of the middle 80% of its filled states, over all its element's atoms, and its marks are the means around their 10% and 90% points. Its count includes its share of the bonds, so a formally empty shell has one too.", "In our tests against measurement (in arXiv:1505.05245 and arXiv:2007.11150), r²SCAN put the d states of Zn and Cd 1.6 to 3.2 eV too high.", "Energies are from the Fermi level, and states are counted down to −17 eV. A shell may have gaps between its marks, so its centre is a mean and needn't be a level. Weight in a distant band can pull a mark far out, and the centre too.", "Densities of states are of both spins, and are converged to about 5%, except beside narrow peaks and in dips. Those at the Fermi level are averaged over about 0.1 eV, so beside a steep edge they take in its tail.", "The rest of the states lies in shells that aren't named, such as most elements' outer s, or in no orbital, as between the atoms. Most metals' empty p shells aren't projected on, so their neighbours' counts and shares take in part of that weight.", "The d shell of Y is wide enough to take in part of the neighbours' states, so its weight in the filled states and at the Fermi level can be too high.", "These states are calculated without spin–orbit coupling, which would split Sn 5p."], "structure": {"cell": {"a": 3.7, "b": 4.453, "c": 7.774}, "sites": [["Y", "1a", 0, 0, 0], ["Y", "1b", 0, 0.5, 0.477], ["Zn", "1c", 0.5, 0, 0.3167], ["Zn", "1c", 0.5, 0, 0.6343], ["Zn", "1d", 0.5, 0.5, 0.1685], ["Sn", "1d", 0.5, 0.5, 0.8222]], "relaxed_in": "r²SCAN", "starting_structure": "a calculated one from the Alexandria database"}, "values": {"filled_shells": {"Y 4d": {"electrons_per_atom": 2.5, "centre_eV": -1.99, "lower_mark_eV": -6.1, "upper_mark_eV": -0.2}, "Zn 3d": {"electrons_per_atom": 9.9, "centre_eV": -7.42, "lower_mark_eV": -7.8, "upper_mark_eV": -7.0}, "Sn 5s": {"electrons_per_atom": 1.4, "centre_eV": -8.02, "lower_mark_eV": -9.5, "upper_mark_eV": -3.8}, "Sn 5p": {"electrons_per_atom": 3.4, "centre_eV": -2.82, "lower_mark_eV": -5.9, "upper_mark_eV": -1.0}}, "states_at_the_fermi_level_per_eV_per_atom": 0.62, "mean_states_per_eV_per_atom_in_ranges_from_the_fermi_level": {"−1.5 to 0 eV": 0.51, "−0.3 to 0 eV": 0.56, "0 to 0.3 eV": 0.56, "0 to 1.5 eV": 0.42}, "shares_at_the_fermi_level_percent": {"Y 4d": 71, "Sn 5p": 6, "Zn 3d": 1, "the rest": 21}, "states_at_the_fermi_level_per_eV_per_atom_of_its_element": {"Y 4d": 1.33, "Zn 3d": 0.018, "Sn 5s": 0.01, "Sn 5p": 0.24}}, "ground_state": {"method": "r²SCAN", "program": "our DFT code", "energy_above_hull_meV_per_atom": 43, "magnetic_order": "none"}, "notes_on_the_results": {"notes": ["Within 1.5 eV of the Fermi level the density of states, per eV and atom and averaged over about 0.1 eV, is highest (0.62) at the Fermi level. It stays above half of that from −2.68 to +1.13 eV, which reaches beyond those 1.5 eV. Within 1.5 eV of the Fermi level it is lowest (0.22) at +1.35 eV.", "The remaining notes are on the crystal's structure and ground state.", "Another structure of this formula, one from Alexandria in space group Fmmm, lies 22 meV per atom below the crystal."]}, "run_times": {"this_property": ["Our DFT code, r²SCAN single point with density of states, 2 runs (6 atoms, 2,430-point k-mesh for the density of states, spin-polarised): 76 s (1,260 k-points) and 2.8 min (400 k-points) on 16 vCPUs."]}}